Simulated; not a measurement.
{"formula": "C7H8N2O4", "space_group": "P-1", "property": "refractive index and optical absorption", "method": {"name": "r²SCAN+rVV10 by independent particles, moved to HSE06's gap, without excitons, local fields, phonons or spin–orbit coupling", "program": "dft", "known_error": "In our tests on three crystals of molecules or rare-gas atoms the refractive index was 6 to 9% too high, partly because their relaxed cells are denser than the measured ones."}, "notes": ["Local fields, which are strong in a molecule or a molecular ion, would lower the index most along its bonds, and can halve the birefringence, though they hardly changed a carbonate's.", "The onsets rest on HSE06's gap, which is too narrow in such crystals, and leave out excitons, which lower a real edge and so take back much of that error, or reverse it. In our two tests, that gap lay 0.3 and 0.4 eV above the measured edge of absorption.", "Coordinates of k are in the reciprocal axes of the conventional cell.", "The remaining notes are on the crystal's structure and ground state.", "In a crystal of molecules, the gap in r²SCAN+rVV10 was typically 35 to 45% narrower than by G₀W₀ in our tests."], "values": {"refractive_index_at_long_wavelengths": 1.68, "electronic_permittivity": 2.83, "refractive_index_at_589_nm": 1.72, "refractive_index_at_589_nm_by_polarisation": {"at 14° from b": 1.59, "at 23° from a": 1.67, "at 34° from c": 1.88}, "birefringence_at_long_wavelengths": 0.266, "birefringence_at_589_nm": 0.296, "abbe_number": 27, "onset_of_direct_absorption_at_1_per_μm_eV": 3.98, "onset_above_band_gap_eV": 0.25, "onset_of_direct_absorption_at_10_per_μm_eV": 4.99, "direct_absorption_at_589_nm_per_μm": 0, "efficiency_of_an_ideal_solar_cell_0.5_μm_thick_by_direct_absorption_percent": 0.1}, "structure": {"cell": {"a": 7.432, "b": 7.397, "c": 8.222, "alpha": 71.98, "beta": 82.66, "gamma": 65.68}, "sites": [["C", "2i", 0.0716, 0.3731, 0.298], ["C", "2i", 0.1267, 0.6169, 0.7253], ["C", "2i", 0.166, 0.2843, 0.4476], ["C", "2i", 0.1857, 0.0948, 0.0236], ["C", "2i", 0.1902, 0.9418, 0.1691], ["C", "2i", 0.3665, 0.271, 0.4719], ["C", "2i", 0.3873, 0.7973, 0.9804], ["H", "2i", 0.0978, 0.2149, 0.5601], ["H", "2i", 0.1387, 0.4405, 0.1835], ["H", "2i", 0.1102, 0.2602, -0.0063], ["H", "2i", 0.1229, 0.9463, 0.2924], ["H", "2i", 0.3474, 0.6785, 0.6119], ["H", "2i", 0.3502, 0.0744, 0.7863], ["H", "2i", 0.3572, 0.6127, 0.2244], ["H", "2i", 0.4898, 0.6857, 0.9192], ["O", "2i", 0.2062, 0.5388, 0.8663], ["O", "2i", 0.2066, 0.6985, 0.5852], ["O", "2i", 0.4452, 0.1755, 0.6156], ["O", "2i", 0.449, 0.3572, 0.3442], ["N", "2i", 0.3096, 1.0005, 0.9082], ["N", "2i", 0.3162, 0.7586, 0.1384]], "relaxed_in": "r²SCAN+rVV10", "starting_structure": "a measured one from the Crystallography Open Database"}, "ground_state": {"method": "r²SCAN+rVV10", "program": "dft", "energy_above_hull_meV_per_atom": 203, "magnetic_order": "none"}, "notes_on_the_results": {"notes": ["Every transition is moved up by 0.93 eV, which makes the least direct gap 3.72 eV, as in HSE06. That is also its band gap.", "The transition across r²SCAN+rVV10's least direct gap, at the zone-boundary point k = (0.5, 0.5, 0.5), is forbidden or nearly so: its Kane energy 2|p|²/m is under 0.01 eV. The first transition at that point whose mean Kane energy is 1 eV or more lies 1.57 eV higher.", "Some polarisation reaches 1 per μm at 3.83 eV, and at 4.30 eV all of them do, a spread of 0.48 eV. The first polarisation lies at 24° from c and the last at 49° from a, 89° apart.", "Up to 11 eV, the mean ε₂, smoothed by 0.1 eV, has 5 peaks, of which the lowest in energy and the most prominent are 3.8 at 5.5 eV, 1.5 at 7.1 eV, 2.9 at 8.4 eV and 2.1 at 9.0 eV.", "The remaining notes are on the crystal's structure and ground state.", "Its volume ends 7% smaller than in the measured structure from which it began. The calculation leaves out thermal and zero-point expansion."]}, "run_times": {"this_property": ["HSE06 single point with band energies (42 atoms, 3×3×3 k-mesh, bands at 7 k-points): 22 s on 16 vCPUs (AMD EPYC).", "r²SCAN+rVV10 single point with independent-particle optics (42 atoms, 48 k-points, 168 bands, k·p interpolation between the k-points): 33 s on 16 vCPUs (AMD EPYC).", "r²SCAN+rVV10 single point with independent-particle optics (42 atoms, 48 k-points, 1 k-point for the optics, 58 empty bands): 29 s on 16 vCPUs (Intel Xeon).", "Together these used 22 vCPU-minutes."]}}